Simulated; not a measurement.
{"formula": "MoO(P2O7)", "space_group": "P2_1/c", "property": "refractive index and optical absorption", "method": {"name": "r²SCAN by independent particles, moved to HSE06's gap, without excitons, local fields, phonons or spin–orbit coupling", "program": "dft", "known_error": "In our tests on 54 crystals with direct gaps over 1.2 eV, it missed the refractive index measured below the gap by 3% on average, while Abbe numbers were about a quarter too high, and absorption near the edge was often only half the measured."}, "notes": ["The onsets share the error of HSE06's gap. In our tests on 25 oxides of early transition metals to which it gave 2 to 4 eV, HSE06 missed the measured gap, mostly an edge of absorption, by 0.4 eV on average, and was usually too wide.", "The remaining notes are on the crystal's structure and ground state.", "The gap in r²SCAN is typically 20 to 30% too narrow, by our tests."], "values": {"refractive_index_at_long_wavelengths": 1.84, "electronic_permittivity": 3.37, "refractive_index_at_589_nm": 1.92, "refractive_index_at_589_nm_by_polarisation": {"at 35° from c": 1.82, "along b": 1.93, "at 15° from a": 1.99}, "birefringence_at_long_wavelengths": 0.117, "birefringence_at_589_nm": 0.169, "abbe_number": 12, "onset_of_direct_absorption_at_1_per_μm_eV": 3.14, "onset_above_band_gap_eV": 0.0, "onset_of_direct_absorption_at_10_per_μm_eV": 3.18, "direct_absorption_at_589_nm_per_μm": 0, "efficiency_of_an_ideal_solar_cell_0.5_μm_thick_by_direct_absorption_percent": 3.1}, "structure": {"cell": {"a": 4.84, "b": 12.853, "c": 10.963, "beta": 110.41}, "sites": [["Mo", "4e", 0.0961, 0.0639, 0.2827], ["P", "4e", 0.3187, 0.0945, 0.6173], ["P", "4e", 0.3879, 0.7401, 0.2046], ["O", "4e", 0.1071, 0.0458, 0.1355], ["O", "4e", 0.1068, 0.0968, 0.4811], ["O", "4e", 0.1968, 0.0394, 0.7135], ["O", "4e", 0.1998, 0.6691, 0.2625], ["O", "4e", 0.2245, 0.682, 0.6111], ["O", "4e", 0.4157, 0.1638, 0.3392], ["O", "4e", 0.3782, 0.2112, 0.6642], ["O", "4e", 0.3843, 0.5454, 0.87]], "relaxed_in": "r²SCAN", "starting_structure": "a calculated one from the Materials Project"}, "ground_state": {"method": "r²SCAN", "program": "dft", "energy_above_hull_meV_per_atom": 23, "magnetic_order": "none"}, "notes_on_the_results": {"notes": ["Every transition is moved up by 1.03 eV, which makes the least direct gap 3.14 eV, as in HSE06. That is also its band gap.", "The transition across r²SCAN's least direct gap, at Γ, is weak: its Kane energy 2|p|²/m is 0.15 eV, as a mean over polarisations. Several states lie at each end, and the Kane energy is summed over those at one end. The first transition at that point whose mean Kane energy is 1 eV or more lies 1.22 eV higher. But absorption is strong just above that gap, so the transition across the least direct gap doesn't describe the edge.", "Some polarisation reaches 1 per μm at 3.14 eV, and at 3.33 eV all of them do, a spread of 0.20 eV. The first polarisation lies at 3° from a and the last perpendicular to the ab plane, 87° apart.", "Up to 10 eV, the mean ε₂, smoothed by 0.1 eV, has 7 peaks, of which the lowest in energy and the most prominent are 1.7 at 3.6 eV, 2.8 at 4.7 eV, 2.6 at 7.0 eV and 2.3 at 9.2 eV.", "Sunlight (AM1.5G) offers 1.2 mA/cm² above the band gap of 3.14 eV, of which a film 500 nm thick on a mirror, with no reflection at its front, absorbs 1.2. With only the radiative loss of a perfect absorber with that gap, a film's efficiency would be 3.1%.", "The remaining notes are on the crystal's structure and ground state.", "The crystal lies 23 meV per atom above another structure of this formula, one from the Materials Project in space group P2_12_12."]}, "run_times": {"this_property": ["HSE06 single point with band energies (44 atoms, 20 k-points, bands at 6 k-points): 56 s on 32 vCPUs (Intel Xeon).", "r²SCAN single point with independent-particle optics (44 atoms, 36 k-points, 18-point k-mesh for the optics, 299 bands, k·p interpolation between the k-points): 85 s on 16 vCPUs (Intel Xeon).", "r²SCAN single point with independent-particle optics (44 atoms, 36 k-points, 1 k-point for the optics, 83 empty bands): 48 s on 16 vCPUs (Intel Xeon).", "Together these used 65 vCPU-minutes."]}}